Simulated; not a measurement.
{"step": "SiI* → I* + Si*", "face": "CoSi₂(110)", "about": "Part of a network of reactions for the thermal atomic layer deposition of CoSi2 on itself. The slab was cut from the crystal at rev-vdW-DF2's lattice (a = 5.349 Å), and is 7.6 Å thick, with its lowest 60% of atoms held and Co and Si outermost. In rev-vdW-DF2 its surface energy is 16% above that of the lowest face that was tried, (111), at chemical potentials midway between those of the film's equilibria with its two neighbouring solids. In rev-vdW-DF2's tests of this slab with Cl, CO and an adatom, a finer k-mesh than the energies' moved an energy of adsorption by up to 0.03 eV (1.8%), a wider cell (where the site was the same) by 0.02 eV (1.3%), and more held layers by 0.03 eV (1.8%), where the percentages are of those energies' mean size.", "method": "Plane-wave PAW DFT in our DFT code. rev-vdW-DF2 made the structures and vibrations, from starts that learned potentials proposed, and r²SCAN+rVV10, optB88-vdW and RPBE are single points on those structures. optB88-vdW is close kin to rev-vdW-DF2, so their agreement shows little, and RPBE has no dispersion, so it binds large fragments too weakly. A star marks what is adsorbed. Each fragment is alone in its cell on a clean face, where a film that grows is crowded and rough. Energies are electronic, with no zero-point energy unless they say so. The slab is Co30Si60, with its lowest 54 atoms held, in a cell of 1.21 nm² by 25 Å, with a dipole correction. Its k-mesh is 2×2 shifted for structures and 3×3 shifted for energies, which are extrapolated from a Gaussian smearing of 0.2 eV. Each energy had a search for lower electronic states. rev-vdW-DF2's also tested for a magnet, and the other methods have spin only where it found one. Wavenumbers are with the slab held still, so by the reduced mass the stretch of a bond to one of its atoms is too low, by up to about half where that atom is much the lighter. Reactants and products are each at their lowest found, and apart, from runs that aren't among those timed here. Atoms count as bonded within 1.22 times the sum of their covalent radii plus 0.1 Å, and hollows of different stacking aren't told apart.", "search": "The learned potential PET-MAD began 18 scans and 40 guesses with the bonds half made, and refined the lowest, which it also tried at 24 other places. Another learned potential climbed from 32 copies of the lowest tops. DFT tried 4 of the lowest paths, and a lower one may exist. Moves between sites and conformers are taken to be faster than the step. One calculator jumped between all these structures, which is the likely cause of any warning on its trajectory's energy.", "known_errors": ["Against 15 barriers of small molecules on Ru, Rh, Ir and NiAl, derived from measurements (three are those of functionals that match molecular beams, one of them RPBE), the mean absolute error was 0.41 eV (46% of the mean size) in rev-vdW-DF2, 0.50 (55%) in r²SCAN+rVV10, 0.35 (39%) in optB88-vdW and 0.16 (18%) in RPBE. On average rev-vdW-DF2 put the 7 from the gas 0.56 eV (77%) too low, the 5 splittings on the surface 0.29 eV (31%) too low and the 3 recombinations 0.28 eV (22%) too high. In rev-vdW-DF2, 29 differences between them of over 0.2 eV (0.87 on average) were 58% off, and 86% had the right sign. So rev-vdW-DF2 missed our pass mark (0.2 eV and 25%, with differences under 50% off and 85% right in sign). RPBE met it. Trends between faces are barely tested. No measured case had a halogen, a precursor or a large ligand, or was on Mo or a silicide.", "A random 162 steps were searched again on PET-MAD alone, about three times as hard and from another seed. In rev-vdW-DF2 its top was over 0.1 eV lower (about 14% of a typical barrier) in 24, and that much higher in 11. Only 10 of the lower ones were converged saddles that lead to the products, and those were at most 0.5 eV lower.", "As a test of the program alone, VASP made r²SCAN+rVV10 single points on the same structures for 1099 steps of smaller fragments without spin. Its barriers differed from our DFT code's by a mean 0.004 eV (0.6% of their mean size), and by at most 0.03."], "outcome": "The top is a saddle that was converged on DFT's forces, with a negative curvature along its mode. DFT relaxations from its two sides gave the structures before and after it. Those could stop at 0.05 eV/Å, so either may be a shelf and no true minimum.", "top_above_the_reactants_eV": {"rev-vdW-DF2": 0.39, "r²SCAN+rVV10": 0.54, "optB88-vdW": 0.35, "RPBE": 0.72, "range": "0.37 eV, 74% of their mean size (0.19 eV without RPBE)"}, "reaction_energy_eV": {"rev-vdW-DF2": 0.08, "r²SCAN+rVV10": 0.06, "optB88-vdW": 0.0, "RPBE": 0.31, "range": "0.31 eV, 276% of their mean size (0.08 eV without RPBE)", "signs": "too near zero to tell"}, "rates": {"about": "By transition-state theory, at kT/h over the highest in free energy of the top and the two sides, with no tunnelling, diffusion or count of equivalent paths. Where two fragments meet, a constant is per site, and is to be multiplied by both coverages. The adsorbate's atoms vibrate harmonically on a rigid slab, with imaginary modes and those under 50 cm⁻¹ raised to that, which understates the entropy of what is loosely bound.", "°C": [200, 300, 400], "forward": {"rev-vdW-DF2_zero_point_change_to_the_top_eV": -0.02, "rev-vdW-DF2_prefactor_over_the_top_at_300_°C_per_s": "3.5e+12", "log10_rate_constant_per_s": {"rev-vdW-DF2": [8.5, 9.3, 9.8], "r²SCAN+rVV10": [7.0, 8.0, 8.7], "optB88-vdW": [9.0, 9.7, 10.1], "RPBE": [5.1, 6.4, 7.3], "range": [3.9, 3.3, 2.8], "range_without_RPBE": [2.0, 1.7, 1.4]}}, "backward": {"rev-vdW-DF2_zero_point_change_to_the_top_eV": -0.02, "rev-vdW-DF2_prefactor_over_the_top_at_300_°C_per_s": "3.3e+12", "log10_rate_constant_per_s": {"rev-vdW-DF2": [9.3, 9.9, 10.3], "r²SCAN+rVV10": [7.6, 8.5, 9.1], "optB88-vdW": [8.9, 9.6, 10.0], "RPBE": [8.3, 9.1, 9.6], "range": [1.7, 1.4, 1.2], "range_without_RPBE": [1.7, 1.4, 1.2]}}}, "in_rev-vdW-DF2": {"apart": {"SiI*": "Si to 2 Co and 4 Si", "I*": "I to 1 Co and 1 Si", "Si*": "Si to 2 Co and 2 Si"}, "along_the_path": {"before": {"eV_against_the_top_on_the_structures_mesh": -0.1, "parting_Si1–I2_Å": 2.63, "bonded": "Si to 1 Co and 2 Si; I to 1 Co"}, "top": {"eV_against_the_top_on_the_structures_mesh": 0.0, "parting_Si1–I2_Å": 3.06, "bonded": "Si to 1 Co and 2 Si; I to 1 Co and 1 Si"}, "after": {"eV_against_the_top_on_the_structures_mesh": -0.21, "parting_Si1–I2_Å": 4.28, "bonded": "Si to 2 Co and 4 Si; I to 1 Co and 2 Si"}}, "at_the_top": {"bonds_to_the_slab_Å": {"Si1–Co(s)": [2.46], "Si1–Si(s)": [2.56, 2.58], "I2–Co(s)": [2.63], "I2–Si(s)": [3.11]}, "own_bonds_Å": {"Si1–I2": 3.06}, "bader_charge_e": -0.03, "bader_charges_e": {"Si1": 0.24, "I2": -0.27}, "work_function_eV": {"clean": 5.09, "with_it": 5.05}, "d_band_centre_of_the_bonded_atoms_when_clean_eV": -1.17, "largest_move_of_a_slab_atom_Å": 0.17, "wavenumbers_cm-1": "29i 12 91 113 157 238", "structure_Å": "Si1 0.00 0.00 1.65; I2 -2.78 -1.06 2.39; Co(s) -1.74 -0.59 0.02; Si(s) 0.18 -1.98 0.05; Si(s) -1.11 1.69 0.05; Si(s) -2.30 -2.83 -0.12"}}, "run_times": ["a search for a fragment's poses with the learned potential PET-MAD (92 atoms): 287 s on 16 vCPUs (Intel Xeon).", "a search for a step's saddles with the learned potential PET-MAD (92 atoms): 1,531 s on 16 vCPUs (AMD EPYC).", "rev-vdW-DF2 search for a saddle and its ends in our DFT code, with the learned potential PET-MAD choosing the steps, 2 runs (92 atoms): 507 to 870 s each on 16 vCPUs (Intel Xeon).", "rev-vdW-DF2 relaxation of a slab in our DFT code (90 atoms): 25 s on 16 vCPUs (AMD EPYC).", "rev-vdW-DF2 single point on a slab in our DFT code, with a search for lower electronic states, 3 runs (90 to 92 atoms): 59 to 470 s each on 16 vCPUs (AMD EPYC, Intel Xeon).", "r²SCAN+rVV10 single point on a slab in our DFT code, with a search for lower electronic states, 2 runs (90 to 92 atoms): 132 to 173 s each on 16 vCPUs (AMD EPYC).", "optB88-vdW single point on a slab in our DFT code, with a search for lower electronic states, 2 runs (90 to 92 atoms): 129 to 154 s each on 16 vCPUs (Intel Xeon).", "RPBE single point on a slab in our DFT code, with a search for lower electronic states, 2 runs (90 to 92 atoms): 38 to 54 s each on 16 vCPUs (AMD EPYC).", "searches for saddles and their ends with a learned potential, and not DFT (92 atoms): 27 s on one shared H100.", "rev-vdW-DF2 force constants of an adsorbate by finite differences in our DFT code (92 atoms): 132 s on 16 vCPUs (AMD EPYC)."]}